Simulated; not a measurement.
{"property": "core-level binding energies and their shifts (XPS)", "surface": "hydroxylated α-Al₂O₃(0001), with 15.3 bridging OH per nm²", "species": "What this step leaves on the surface.", "step": "First ligand exchange, on hydroxylated α-Al₂O₃(0001), with 15.3 bridging OH per nm²: Zr(NMe₂)₄ binds at O–H and loses NMe₂ as HNMe₂", "equation": "O–H* + Zr(NMe₂)₄ → O–Zr(NMe₂)₃* + HNMe₂", "notation": "A star marks what is bound to the surface. NMe₂ is dimethylamido.", "molecules": ["Zr(NMe₂)₄, tetrakis(dimethylamido)zirconium (TDMAZ)", "HNMe₂, dimethylamine"], "structure_from": "r²SCAN+rVV10 in our DFT code relaxed it, after a search with a learned potential. In that functional the step's energy is -2.11 eV, where a negative one is downhill. That doesn't show that the step occurs, and the product may have lower forms.", "series": ["Core levels after a step on several surfaces: Zr(NMe₂)₄ binds at X–H and loses NMe₂ as HNMe₂, changing the surface", "Core levels after a step on hydroxylated α-Al₂O₃(0001), with 15.3 bridging OH per nm²: M(NMe₂)₄ binds at O–H and loses NMe₂ as HNMe₂, changing the central atom M", "Core levels after a step on hydroxylated α-Al₂O₃(0001), with 15.3 bridging OH per nm²: ZrL₄ binds at O–H and loses L as HL, changing the ligand L", "Core levels after a step on hydroxylated α-Al₂O₃(0001), with 15.3 bridging OH per nm²: a precursor of Zr binds at O–H and loses NMe₂ as HNMe₂, changing the rest of the precursor", "Core levels after a step on hydroxylated α-Al₂O₃(0001), with 15.3 bridging OH per nm²: Zr(NMe₂)₄ loses one NMe₂ after another, the first as it arrives from the gas, changing the number of ligands already lost"], "slab": "The slab was cut from the bulk crystal, with 4 Al–O₃–Al layers, of which the lowest is held. Each outer Al was replaced by three H. Its back is bare and relaxed. Here its cell has 49 Al, 84 O, 38 H, Zr, 6 C and 3 N in all, on 1.37 nm², which makes 0.73 of the added species per nm².", "definition": "A binding energy is the energy that takes one electron out of that atom's core shell, with the other electrons relaxed and the nuclei held, as in the main line of an X-ray photoelectron spectrum (XPS). It counts from the clean face's vacuum level, with the substrate's own lines held where they are on the clean face, as spectra are aligned in practice. A measured spectrum counts from the sample's Fermi level, and so lies several eV lower, so it's the distances between the lines here, the substrate's included, that compare with one. A shift is this line less the other, so that a positive one is a higher binding energy. Its initial-state part is the change in the depth of the shell's Kohn–Sham level without a hole, and its final-state part is the rest, which is negative where the hole is better screened. Satellites, multiplets and vibrations are left out.", "method": "Plane-wave PAW DFT in VASP 6.6.1, in r²SCAN, HSE06 and PBEsol, all on that one structure, with a cutoff of 450 eV, real-space projectors, Gaussian smearing of 0.05 eV, the Γ point, and the Coulomb kernel cut off across the vacuum. The PAW files are Al_GW, O, H, Zr_sv, C and N_GW. Each energy is the difference of two self-consistent total energies, with and without the hole (ΔSCF). The hole is spherical and has no spin, and the rest of the core is frozen. The runs have no spin. The electron leaves the slab. Our own classical correction turns the thin slab, with a hole in every cell, into a thick solid with one hole. It treats the hole as a charge in a layered dielectric (after Komsa and Pasquarello, Phys. Rev. Lett. 110, 095505, 2013), whose permittivity is the slab's own answer to a field in r²SCAN. With a hole the bands' fillings are held, with few or no empty bands, so VASP's warnings of too few bands and of their order are expected. The energy is minimised until a step gains under 3 meV, or for at most 16 steps (twice, if those still gain over 30), in PBEsol from the ground state's orbitals, and then in each other functional from the last one's. That aims at the state which grows out of the ground state, though where the hole pulls an empty level down, electrons can drift into it. Charges are Bader's, from critic2, and count the hole's own. They're only a rough guide to a shift, since a hole makes its atom's basin swell, and the border between two atoms of one element moves easily. So a species' gain of Bader electrons overstates what the hole draws from the slab, most of all where its atom is bonded to the surface. A bond here is a distance within about 0.4 Å of the sum of two covalent radii.", "scale": "The calculation gives only differences, so each functional is made to match one measured line of each element, which no shift depends on: Zr 3d5/2 at 178.8 eV from the Fermi level in zirconium (as given by the X-Ray Data Booklet), with HSE06 made to match r²SCAN on ZrCl4 gas instead; N 1s at 405.52 eV in NH3 gas (as given by Jana and Herbert, 2023); C 1s at 290.84 eV in CH4 gas (as given by Wang and Chong, 2025); O 1s at 539.9 eV in H2O gas (as given by Ozaki et al., 2016); Al 2p3/2 at 72.7 eV from the Fermi level in aluminium (as given by Preobrajenski et al., 2021), with HSE06 made to match r²SCAN on AlCl3 gas instead. ", "known_errors": "Our lab check was on OH, water and small molecules on oxides, half of them on TiO₂. r²SCAN missed 14 measured shifts between two lines of one element in one sample by 0.30 eV on average, or 11% of their mean size (HSE06 by 0.31 eV and PBEsol by 0.29 eV), and by 1.1 at most, and had the right sign in 14 of the 14 of 0.2 eV or more. It missed 4 distances between lines of unlike elements by 0.34 eV on average, or 0.16% (HSE06 by 0.26 eV and PBEsol by 0.53 eV), and by 0.5 at most. That met our own marks. It had no case like this one, with such a species on this sort of substrate, so these values' errors may be larger. A transition metal's own line in a compound is less sure: r²SCAN missed 6 measured shifts of Ti, Cr, Fe and Co between gases by 0.45 eV on average, or 18% (HSE06 by 0.30 eV). The scale of Zr and Al is set in a metallic crystal, and carries over to other materials less well. On such scales r²SCAN's binding energies of gases were off from measurements by -0.1 to +0.1 eV for Sn, -1.2 to -0.3 eV for Ti, -1.1 to -0.3 eV for Cr, +0.3 to +0.4 eV for Fe and +0.2 to +0.9 eV for Co (at most 0.3%), and no other element was tested. A distance between such a line and another element's has that error too, and shifts between like compounds should be surer. On the molecules by which we chose the PAW files, r²SCAN's shifts differed on average from those of all-electron PySCF, whose whole core relaxes, by 0.05 eV for Zr (2%; 4 molecules; 0.05 eV in the final-state part alone), 0.04 eV for N (1%; 8 molecules; 0.02 eV in the final-state part alone), 0.05 eV for C (1%; 10 molecules; 0.03 eV in the final-state part alone), 0.03 eV for O (2%; 8 molecules; 0.05 eV in the final-state part alone) and 0.15 eV for Al (6%; 6 molecules; 0.09 eV in the final-state part alone). In tests on a few insulators and semiconductors, a line moved by 0.03 eV on average and 0.16 at most with the holes twice as far apart, at the same coverage (21 holes, in PBEsol); by 0.03 eV on average and 0.10 at most with a thicker slab (9 holes, in PBEsol); by 0.01 eV on average and 0.08 at most with a finer k-mesh (15 holes, in PBEsol); by 0.03 eV on average and 0.13 at most with a cutoff of 600 eV and exact projectors (9 holes, in r²SCAN). Between our thin slabs of one compound, the distance of the substrate's own lines from each other varies by up to about 0.4 eV (0.7 in SrTiO₃). No shift of a surface species from a free molecule was checked against measurements, and such a one also has the error of the face's vacuum level. The lines are for this coverage, and include the field of the species in the other cells. In three PBEsol tests outside metals, a quarter of the coverage moved a line by 0.14 to 0.37 eV, or 14 to 27% of the species' change to the vacuum level. A line also depends on its structure: bonds 0.02 Å shorter moved one molecule's Hf 4f by 0.22 eV.", "substrate": {"about": "Its own lines are of a hole on one atom near the clean slab's middle, which is only 4 Å under its outermost atoms, moved by their initial-state shifts to the mean of that element's atoms there.", "binding_energy_eV": {"Al 2p3/2": {"r²SCAN": 77.52, "HSE06": 77.42, "PBEsol": 77.28}, "O 1s": {"r²SCAN": 534.24, "HSE06": 534.16, "PBEsol": 534.34}}, "standard_deviation_of_those_atoms'_levels_in_r²SCAN_eV": {"Al": 0.13, "O": 0.04}, "electronic_permittivity_in_the_slab's_middle_in_r²SCAN": 3.1, "change_of_the_vacuum_level_from_the_clean_face's_in_r²SCAN_eV": 0.53}, "lines": [{"line": "Zr 3d5/2", "atom": "Zr1", "which_is": "Zr in C6H18N3Zr, bonded to 3 N, and to 3 O of the surface", "atoms_like_it_with_itself": 1, "bond_lengths_ang": {"N": [2.09, 2.09, 2.16], "surface O": [2.07, 2.35, 2.44]}, "height_over_the_clean_face's_outermost_heavy_atom_ang": 1.8, "binding_energy_eV": {"r²SCAN": 184.56, "HSE06": 184.56, "PBEsol": 184.24}, "shifts": [{"from": "free Zr(NMe2)4's Zr bonded to 4 N", "eV": {"r²SCAN": -0.66, "HSE06": -0.66, "PBEsol": -0.7}, "initial-state_part_in_r²SCAN_eV": -0.02, "final-state_part_in_r²SCAN_eV": -0.64}], "in_r²SCAN": {"bader_charge_without_and_with_the_hole_e": [2.5, 2.45], "species'_gain_of_bader_electrons_with_the_hole": 0.29, "correction_for_the_hole's_images_already_included_eV": 2.53}}, {"line": "N 1s", "atom": "N2", "which_is": "N in C6H18N3Zr, bonded to 2 C and Zr", "atoms_like_it_with_itself": 3, "bond_lengths_ang": {"C": [1.44, 1.44], "Zr": [2.09]}, "height_over_the_clean_face's_outermost_heavy_atom_ang": 2.9, "binding_energy_eV": {"r²SCAN": 401.38, "HSE06": 401.38, "PBEsol": 401.56}, "shifts": [{"from": "free Zr(NMe2)4's N bonded to 2 C and Zr", "eV": {"r²SCAN": -1.46, "HSE06": -1.49, "PBEsol": -1.46}, "initial-state_part_in_r²SCAN_eV": -0.75, "final-state_part_in_r²SCAN_eV": -0.71}], "in_r²SCAN": {"bader_charge_without_and_with_the_hole_e": [-1.28, -1.21], "species'_gain_of_bader_electrons_with_the_hole": 0.14, "range_of_the_like_atoms'_initial-state_shifts_from_this_one_eV": [-0.01, 0.13], "correction_for_the_hole's_images_already_included_eV": 2.57}}, {"line": "C 1s", "atom": "C3", "which_is": "C in C6H18N3Zr, bonded to 3 H and N", "atoms_like_it_with_itself": 6, "bond_lengths_ang": {"H": [1.1, 1.1, 1.1], "N": [1.45]}, "height_over_the_clean_face's_outermost_heavy_atom_ang": 4.2, "binding_energy_eV": {"r²SCAN": 289.4, "HSE06": 289.39, "PBEsol": 289.39}, "shifts": [{"from": "free Zr(NMe2)4's C bonded to 3 H and N (the mean of 8 such atoms, at 290.89 eV in r²SCAN, which lie from 290.81 to 290.98)", "eV": {"r²SCAN": -1.49, "HSE06": -1.53, "PBEsol": -1.48}, "initial-state_part_in_r²SCAN_eV": -0.69, "final-state_part_in_r²SCAN_eV": -0.8}], "in_r²SCAN": {"bader_charge_without_and_with_the_hole_e": [0.37, -0.76], "species'_gain_of_bader_electrons_with_the_hole": 0.14, "range_of_the_like_atoms'_initial-state_shifts_from_this_one_eV": [-0.11, 0.24], "correction_for_the_hole's_images_already_included_eV": 2.71}}, {"line": "O 1s", "atom": "O4", "which_is": "surface O bonded to H and 2 Al, and to Zr of the species", "atoms_like_it_with_itself": 2, "bond_lengths_ang": {"H": [0.97], "Al": [1.85, 2.06], "species Zr": [2.44]}, "hydrogen_bonds": ["donated to O, 1.93 Å from the H"], "height_over_the_clean_face's_outermost_heavy_atom_ang": 0.1, "binding_energy_eV": {"r²SCAN": 535.78, "HSE06": 535.72, "PBEsol": 535.74}, "shifts": [{"from": "the substrate's own line", "eV": {"r²SCAN": 1.54, "HSE06": 1.56, "PBEsol": 1.4}, "initial-state_part_in_r²SCAN_eV": 1.1, "final-state_part_in_r²SCAN_eV": 0.44}], "in_r²SCAN": {"bader_charge_without_and_with_the_hole_e": [-1.48, -0.91], "correction_for_the_hole's_images_already_included_eV": 2.31}}, {"line": "O 1s", "atom": "O5", "which_is": "surface O bonded to 2 Al, and to Zr of the species", "atoms_like_it_with_itself": 1, "bond_lengths_ang": {"Al": [1.8, 1.9], "species Zr": [2.07]}, "hydrogen_bonds": ["accepted from O, 2.19 Å from the H"], "height_over_the_clean_face's_outermost_heavy_atom_ang": 0.0, "binding_energy_eV": {"r²SCAN": 533.51, "HSE06": 533.47, "PBEsol": 533.64}, "shifts": [{"from": "the substrate's own line", "eV": {"r²SCAN": -0.73, "HSE06": -0.69, "PBEsol": -0.7}, "initial-state_part_in_r²SCAN_eV": -0.47, "final-state_part_in_r²SCAN_eV": -0.26}], "in_r²SCAN": {"bader_charge_without_and_with_the_hole_e": [-1.52, -0.89], "correction_for_the_hole's_images_already_included_eV": 2.34}}], "agreement_of_the_functionals": {"shifts_whose_sign_they_agree_on": 5, "shifts_whose_sign_they_disagree_on": 0, "their_mean_span": "0.07 eV, or 6% of the shifts' mean size"}, "clean_face's_top_atoms'_binding_energies_in_r²SCAN_eV": ["O bonded to H and 2 Al, 0.0 Å deep: 535.89", "O bonded to 4 Al, 2.2 Å deep: 534.48"], "structure": {"about": "In Å, with z along the outward normal. The atoms with lines are numbered, and the rest of the species and the slab's nearest atoms follow.", "cell_ang": [[12.576, 0.0, 0.0], [-6.288, 10.891, 0.0], [0.0, 0.0, 22.0]], "atoms": ["Zr1 0.00 0.00 0.00", "N2 -1.73 0.36 1.11", "C3 1.29 0.90 2.42", "O4 0.02 1.79 -1.67", "O5 -0.96 -0.56 -1.75", "C -2.85 -0.54 1.17", "C -2.08 1.61 1.74", "H -3.16 -0.73 2.21", "H -3.73 -0.15 0.63", "H -2.58 -1.52 0.74", "H -1.23 2.30 1.73", "H -2.40 1.47 2.79", "H -2.92 2.10 1.22", "C 2.05 -2.04 1.15", "N 0.68 -1.93 0.71", "C -0.13 -2.97 1.30", "H 2.65 -1.20 0.79", "H 2.52 -2.98 0.79", "H 2.14 -2.05 2.25", "H -1.12 -3.02 0.83", "H 0.34 -3.96 1.16", "H -0.27 -2.84 2.39", "C 1.46 2.82 1.04", "N 1.08 1.43 1.08", "H 1.15 3.29 0.12", "H 1.00 3.38 1.87", "H 2.56 2.95 1.17", "H 0.90 -0.12 2.51", "H 2.36 0.88 2.70", "H 0.77 1.51 3.17", "H -0.78 2.33 -1.61", "H 0.77 -2.69 -0.87", "Al -2.49 -0.21 -2.63", "Al 1.12 2.88 -2.67", "H -3.35 -1.58 -0.94", "Al 0.14 0.27 -3.05", "H 2.80 2.53 -0.92", "H 3.65 -2.10 -0.92", "H -1.29 -2.72 -1.77", "O 0.67 4.41 -1.79", "H 0.06 -5.02 -0.90", "O 1.56 -0.24 -1.74", "H -2.44 2.04 -1.62", "H -5.32 1.07 -0.92", "H 1.42 5.03 -1.75", "O -1.42 0.75 -3.92", "O 1.34 1.43 -3.91", "O 2.64 2.40 -1.86", "H 2.32 0.37 -1.73", "O -3.67 -1.34 -1.81", "O 0.82 -2.88 -1.84", "O -0.31 3.34 -3.90", "H -4.33 3.09 -0.91", "O -2.23 -1.67 -3.92"]}, "run_times": ["the ground state of a slab in VASP, in PBEsol and then r²SCAN and then HSE06, with its answer to a field (181 atoms): 1,663 s on 16 vCPUs (Intel Xeon).", "a core hole of a slab in VASP, in PBEsol and then r²SCAN and then HSE06, 5 runs (181 atoms): 970 to 1,831 s each on 16 vCPUs (AMD EPYC, Intel Xeon)."]}